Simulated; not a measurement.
{"material": "RuB₂ on 4H-SiC(000-1)", "family": "contacts to silicon carbide", "design": {"semiconductor": "4H-SiC", "face": "(000-1)", "contact": "RuB2"}, "name": "RuB₂ on 4H-SiC(000-1)", "semiconductor": "4H-SiC", "semiconductor_face": "(000-1)", "contact": "RuB2", "contact_structure": "relaxed from COD 1510818", "contact_space_group": "Pmmn", "spin": "none, so any magnetic order is left out", "terminating_element": null, "segregated_element": null, "method": "Periodic cells of alternating semiconductor and contact, each with two interfaces and its own orientation of the contact, which takes the strain. The learned potential PET-MAD chose each cell's endings and arrangement. Our DFT code then relaxed all but the semiconductor's middle in r²SCAN (PAW, 480 eV). A barrier joins r²SCAN's Fermi level to the bulk's HSE06 band edges through the electrostatic potential in that middle, with spin–orbit coupling in the valence edge. It is the named face's, and the interface energy is the mean of that face's and the opposite one's. The interface energy is against the bulk semiconductor and the strained contact, whose strain energy is the learned potential's, at the chemical potentials given, which are in the middle of any range that is left free, and against the pure element for any added atoms. That with no reservoir has each cell at the potentials that favour it least, of those that the two crystals allow. A relaxation has settled once its forces are under 0.12 eV/Å and the next step promises under 0.03 eV, or once they are under 0.35 eV/Å and two steps have gained under 0.03 eV.", "check_against_measurements": {"summary": "This method failed its comparison with measurements on such contacts. Against 8 published barriers of cleanly laid or reacted contacts on bare 6H-SiC, it was 0.39 eV off (root mean square), and 0.18 eV too high on average. Seven more, on oxygen-covered 3C-SiC, were 0.71 eV too low. Over all 15, the difference between two contacts was 0.51 eV off, which is worse than the 0.41 eV of predicting none, and had the right sign in only 12 of 23 pairs that differ by 0.2 eV or more. Most compounds, and interface energies, are unchecked. The calculated gaps are 0.11 to 0.14 eV under the measured ones in Hara's thesis (Kyoto University). So these values are this method's, and aren't known to be a real contact's.", "properties": {}}, "notes": ["with one cell, the barrier is that of the arrangement found, and another search could give a different one", "on this polar face the barrier is rough, as the potential's slope in the semiconductor's middle is followed in a straight line to the face", "every interface is clean and at 0 K; the search lets the outer 3 to 4 Å of each crystal mix, which for a reactive metal can take up most or all of the contact, as that may be only 11 Å thick", "the search is short and can miss the lowest arrangement, and the barriers have no image lowering or band bending", "the k-mesh is shifted to leave out the zone's centre, so states at a band's very edge aren't sampled; a negative barrier means that the Fermi level lies in the band, and its size is rough", "VASP supplied the band edges' small steps from the k-mesh to the true extrema, and the spin–orbit shift", "the search could add or remove outer atoms, so the element that meets the contact needn't be the one that usually ends this face"], "electron_barrier_eV": 1.15, "hole_barrier_eV": 1.98, "hse06_band_gap_eV": 3.14, "interface_energy_J_per_m2": 1.81, "interface_energy_with_no_reservoir_J_per_m2": 2.4, "values_are": "means over the cells", "cells_without_a_result": 0, "barrier_standard_error_eV": 0.27, "barrier_standard_error_is": "from the 0.27 eV by which such a contact's cells usually scatter", "chemical_potentials_against_the_elements_eV": {"Si": -0.36, "C": -0.36, "Ru": -0.47, "B": -0.23}, "cells": [{"contact_face": "(110)", "contact_strains_percent": [1.6, -2.4], "area_angstrom2": 65.5, "formula": "C64B65Ru36Si73", "electron_barrier_eV": 1.15, "hole_barrier_eV": 1.98, "interface_energy_J_per_m2": 1.81, "rough_electron_barrier_at_the_opposite_face_eV": 2.06, "k_mesh": [6, 2, 1], "largest_force_eV_per_angstrom": 0.062, "relaxation_settled": true, "thickest_mixed_layer_angstrom": 0.5, "contact_atoms": 101, "contact_atoms_over_3.6_angstrom_from_the_semiconductors": 65, "structure_from_the_learned_potential": {"lattice_angstrom": [[4.614, 2.664, 0.0], [-6.152, 10.655, 0.0], [-3.394, 1.054, 36.488]], "species": ["Ru", "Ru", "Ru", "Ru", "Ru", "Ru", "B", "B", "B", "B", "B", "B", "B", "B", "B", "B", "B", "B", "Ru", "Ru", "Ru", "Ru", "Ru", "Ru", "B", "B", "B", "B", "B", "B", "Si", "Si", "Si", "Si", "Si", "Si", "Si", "Si", "C", "C", "C", "C", "C", "C", "C", "C", "Si", "Si", "Si", "Si", "Si", "Si", "Si", "Si", "C", "C", "C", "C", "C", "C", "C", "C", "Si", "Si", "Si", "Si", "Si", "Si", "Si", "Si", "C", "C", "C", "C", "C", "C", "C", "C", "Si", "Si", "Si", "Si", "Si", "Si", "Si", "Si", "C", "C", "C", "C", "C", "C", "C", "C", "Si", "Si", "Si", "Si", "Si", "Si", "Si", "Si", "C", "C", "C", "C", "C", "C", "C", "C", "Si", "Si", "Si", "Si", "Si", "Si", "Si", "Si", "C", "C", "C", "C", "C", "C", "C", "C", "Si", "Si", "Si", "Si", "Si", "Si", "Si", "Si", "C", "C", "C", "C", "C", "C", "C", "C", "Si", "Si", "Si", "Si", "Si", "Si", "Si", "Si", "C", "C", "C", "C", "C", "C", "C", "C", "Si", "Si", "Si", "Si", "Si", "Si", "Si", "Si", "Ru", "Ru", "Ru", "Ru", "Ru", "Ru", "Si", "B", "B", "B", "B", "B", "B", "B", "B", "B", "B", "B", "Ru", "Ru", "Ru", "Ru", "Ru", "Ru", "B", "B", "B", "B", "B", "B", "B", "B", "B", "B", "B", "B", "Ru", "Ru", "Ru", "Ru", "Ru", "Ru", "B", "B", "B", "B", "B", "B", "B", "B", "B", "B", "B", "B", "Ru", "Ru", "Ru", "Ru", "Ru", "Ru", "B", "B", "B", "B", "B", "B", "B", "B", "B", "B", "B", "B"], "cartesian_positions_angstrom": [[-0.201, 3.586, -15.386], [-4.314, 10.704, -15.382], [1.466, 6.029, -15.383], [-0.581, 9.563, -15.378], [-2.26, 7.157, -15.356], [3.527, 2.461, -15.356], [-2.228, 10.906, -14.883], [-3.977, 8.606, -14.879], [-0.161, 7.359, -14.869], [0.137, 1.512, -14.869], [1.9, 3.811, -14.866], [-1.905, 5.07, -14.861], [-4.264, 9.752, -13.376], [-1.38, 10.085, -13.373], [-0.071, 2.612, -13.34], [0.684, 6.627, -13.339], [-2.167, 6.188, -13.294], [2.735, 3.026, -13.292], [1.096, 4.411, -13.036], [-1.791, 4.074, -13.034], [-3.036, 11.416, -12.902], [-1.029, 7.935, -12.895], [-3.938, 7.653, -12.896], [0.203, 0.476, -12.891], [-0.992, 11.648, -12.599], [-2.717, 9.309, -12.596], [3.162, 4.621, -12.428], [-0.574, 5.763, -12.427], [1.153, 8.082, -12.349], [1.419, 2.296, -12.349], [-0.06, 5.32, -10.44], [3.036, 5.282, -10.437], [-1.482, 8.001, -10.435], [0.033, 0.048, -10.436], [-3.042, 10.723, -10.411], [-4.539, 7.989, -10.41], [1.49, 7.995, -10.392], [1.516, 2.623, -10.392], [-1.481, 11.569, -9.8], [-3.026, 8.919, -9.799], [1.501, 6.193, -9.799], [-0.04, 3.535, -9.8], [3.064, 3.516, -9.764], [-1.577, 6.227, -9.764], [-0.003, 8.906, -9.705], [-4.593, 11.529, -9.706], [1.523, 6.206, -7.904], [-0.018, 3.548, -7.905], [-1.517, 11.553, -7.886], [-3.058, 8.897, -7.885], [-1.547, 6.22, -7.882], [3.073, 3.547, -7.882], [-0.001, 8.892, -7.85], [-4.606, 11.539, -7.851], [-1.553, 4.437, -7.263], [1.526, 4.432, -7.263], [-3.073, 7.121, -7.244], [-0.006, 7.103, -7.25], [-0.005, 1.776, -7.25], [-3.062, 12.429, -7.245], [-1.536, 9.784, -7.238], [-4.601, 9.764, -7.239], [-3.07, 12.434, -5.355], [-0.003, 1.78, -5.359], [-1.538, 9.774, -5.35], [-4.61, 9.766, -5.35], [0.001, 7.101, -5.359], [-3.072, 7.109, -5.354], [1.533, 4.439, -5.367], [-1.542, 4.438, -5.367], [-1.536, 11.546, -4.713], [1.539, 0.891, -4.721], [0.002, 8.88, -4.721], [-3.073, 8.882, -4.713], [1.537, 6.214, -4.721], [-1.538, 6.214, -4.72], [3.074, 3.555, -4.72], [-0.004, 3.554, -4.721], [-1.538, 11.543, -2.832], [1.538, 0.888, -2.832], [0.0, 8.879, -2.832], [-3.076, 8.879, -2.832], [1.538, 6.215, -2.832], [-1.538, 6.215, -2.832], [3.076, 3.552, -2.832], [0.0, 3.552, -2.832], [0.0, 10.655, -2.209], [-3.076, 10.655, -2.209], [-3.076, 5.327, -2.209], [-1.538, 7.991, -2.209], [-1.538, 2.664, -2.209], [0.0, 5.327, -2.209], [0.0, 0.0, -2.209], [1.538, 2.664, -2.209], [0.0, 10.655, -0.315], [-3.076, 10.655, -0.315], [-3.076, 5.327, -0.315], [-1.538, 7.991, -0.315], [-1.538, 2.664, -0.315], [0.0, 5.327, -0.315], [0.0, 0.0, -0.315], [1.538, 2.664, -0.315], [-1.538, 11.543, 0.315], [1.538, 0.888, 0.315], [0.0, 8.879, 0.315], [-3.076, 8.879, 0.315], [1.538, 6.215, 0.315], [-1.538, 6.215, 0.315], [3.076, 3.552, 0.315], [0.0, 3.552, 0.315], [-1.538, 11.543, 2.203], [1.538, 0.888, 2.203], [0.0, 8.879, 2.203], [-3.076, 8.879, 2.203], [1.538, 6.215, 2.203], [-1.538, 6.215, 2.203], [3.076, 3.552, 2.203], [0.0, 3.552, 2.203], [-3.076, 12.431, 2.826], [0.0, 1.776, 2.826], [-1.538, 9.767, 2.826], [-4.614, 9.767, 2.826], [0.0, 7.103, 2.826], [-3.076, 7.103, 2.826], [1.538, 4.44, 2.826], [-1.538, 4.44, 2.826], [-3.073, 12.42, 4.722], [-0.01, 1.779, 4.711], [-1.53, 9.768, 4.718], [-4.608, 9.76, 4.713], [-0.004, 7.107, 4.718], [-3.069, 7.102, 4.719], [1.532, 4.431, 4.712], [-1.551, 4.446, 4.726], [-1.519, 11.541, 5.374], [1.518, 0.88, 5.338], [0.003, 8.887, 5.357], [-3.064, 8.872, 5.35], [1.518, 6.2, 5.347], [-1.53, 6.227, 5.381], [3.076, 3.539, 5.35], [-0.014, 3.56, 5.352], [1.499, 0.88, 7.21], [-3.044, 8.876, 7.228], [3.072, 3.532, 7.229], [-0.031, 3.567, 7.234], [1.507, 6.186, 7.229], [0.026, 8.893, 7.243], [-1.503, 11.538, 7.27], [-1.524, 6.233, 7.285], [-3.087, 10.655, 7.756], [-3.075, 5.31, 7.792], [1.509, 2.662, 7.79], [3.06, 5.302, 7.802], [-1.499, 8.041, 7.925], [-4.543, 7.991, 7.924], [4.588, 2.653, 7.948], [-0.024, 5.31, 7.978], [-3.223, 10.912, 9.546], [-2.861, 4.999, 9.592], [1.515, 2.546, 9.634], [2.92, 5.493, 9.652], [-4.252, 7.977, 9.842], [-1.379, 8.269, 9.844], [-1.77, 13.096, 9.884], [-0.355, 5.268, 9.953], [-1.583, 10.415, 11.227], [-2.485, 6.682, 11.255], [2.673, 3.678, 11.263], [-4.514, 10.04, 11.272], [-0.137, 3.198, 11.302], [0.345, 7.093, 11.317], [-3.344, 12.035, 11.686], [0.131, 0.996, 11.761], [0.89, 4.983, 11.778], [-2.059, 4.542, 11.798], [-4.126, 8.015, 11.888], [-1.276, 8.388, 11.907], [-1.161, 3.769, 13.185], [-5.252, 10.844, 13.22], [0.58, 6.05, 13.23], [-3.25, 7.272, 13.242], [-1.502, 9.56, 13.254], [2.631, 2.58, 13.357], [-0.724, 1.571, 13.756], [-2.816, 5.104, 13.749], [-4.896, 8.618, 13.763], [0.939, 3.996, 13.786], [-1.155, 7.477, 13.805], [-3.161, 11.034, 13.823], [-1.949, 12.778, 14.246], [2.158, 5.687, 14.239], [1.343, 1.751, 14.251], [-0.728, 5.294, 14.247], [0.066, 9.195, 14.272], [-2.8, 8.822, 14.274], [-0.208, 10.336, 15.735], [3.913, 3.252, 15.722], [1.856, 6.798, 15.715], [-1.958, 8.042, 15.748], [-3.994, 11.602, 15.738], [0.108, 4.501, 15.722], [-3.602, 9.383, 16.225], [0.517, 2.294, 16.222], [-1.542, 5.839, 16.217], [0.139, 8.248, 16.237], [-1.899, 11.813, 16.236], [2.202, 4.712, 16.216], [-1.508, 9.593, 16.715], [2.606, 2.501, 16.707], [0.553, 6.045, 16.704], [-3.261, 7.291, 16.721], [-5.3, 10.852, 16.713], [-1.196, 3.749, 16.708], [-3.541, 8.425, 18.187], [0.564, 1.324, 18.181], [-1.484, 4.873, 18.179], [-0.671, 8.788, 18.188], [-2.721, 12.341, 18.182], [1.385, 5.235, 18.178], [-2.316, 10.133, 18.672], [1.786, 3.027, 18.667], [-0.262, 6.576, 18.673], [-3.198, 6.332, 18.684], [-5.251, 9.884, 18.673], [-1.14, 2.78, 18.673], [-0.23, 10.34, 19.17], [3.873, 3.234, 19.163], [1.83, 6.783, 19.162], [-1.975, 8.039, 19.168], [-4.027, 11.588, 19.164], [0.081, 4.481, 19.166], [-2.256, 9.17, 20.638], [1.838, 2.058, 20.636], [-0.204, 5.611, 20.635], [-4.006, 6.869, 20.64], [-6.062, 10.415, 20.64], [-1.949, 3.313, 20.637]]}, "structure_relaxed_in_r2scan": {"lattice_angstrom": [[4.614, 2.664, 0.0], [-6.152, 10.655, 0.0], [-3.307, 1.09, 36.502]], "species": ["Ru", "Ru", "Ru", "Ru", "Ru", "Ru", "B", "B", "B", "B", "B", "B", "B", "B", "B", "B", "B", "B", "Ru", "Ru", "Ru", "Ru", "Ru", "Ru", "B", "B", "B", "B", "B", "B", "Si", "Si", "Si", "Si", "Si", "Si", "Si", "Si", "C", "C", "C", "C", "C", "C", "C", "C", "Si", "Si", "Si", "Si", "Si", "Si", "Si", "Si", "C", "C", "C", "C", "C", "C", "C", "C", "Si", "Si", "Si", "Si", "Si", "Si", "Si", "Si", "C", "C", "C", "C", "C", "C", "C", "C", "Si", "Si", "Si", "Si", "Si", "Si", "Si", "Si", "C", "C", "C", "C", "C", "C", "C", "C", "Si", "Si", "Si", "Si", "Si", "Si", "Si", "Si", "C", "C", "C", "C", "C", "C", "C", "C", "Si", "Si", "Si", "Si", "Si", "Si", "Si", "Si", "C", "C", "C", "C", "C", "C", "C", "C", "Si", "Si", "Si", "Si", "Si", "Si", "Si", "Si", "C", "C", "C", "C", "C", "C", "C", "C", "Si", "Si", "Si", "Si", "Si", "Si", "Si", "Si", "C", "C", "C", "C", "C", "C", "C", "C", "Si", "Si", "Si", "Si", "Si", "Si", "Si", "Si", "Ru", "Ru", "Ru", "Ru", "Ru", "Ru", "Si", "B", "B", "B", "B", "B", "B", "B", "B", "B", "B", "B", "Ru", "Ru", "Ru", "Ru", "Ru", "Ru", "B", "B", "B", "B", "B", "B", "B", "B", "B", "B", "B", "B", "Ru", "Ru", "Ru", "Ru", "Ru", "Ru", "B", "B", "B", "B", "B", "B", "B", "B", "B", "B", "B", "B", "Ru", "Ru", "Ru", "Ru", "Ru", "Ru", "B", "B", "B", "B", "B", "B", "B", "B", "B", "B", "B", "B"], "cartesian_positions_angstrom": [[-0.225, 3.573, -15.42], [-4.337, 10.687, -15.39], [1.438, 6.016, -15.416], [-0.606, 9.553, -15.389], [-2.288, 7.146, -15.382], [3.506, 2.442, -15.379], [-2.246, 10.903, -14.892], [-3.988, 8.592, -14.893], [-0.183, 7.349, -14.886], [0.118, 1.501, -14.886], [1.875, 3.807, -14.886], [-1.923, 5.054, -14.886], [-4.261, 9.743, -13.363], [-1.386, 10.09, -13.363], [-0.091, 2.609, -13.359], [0.673, 6.613, -13.36], [-2.179, 6.17, -13.303], [2.712, 3.026, -13.303], [1.066, 4.41, -13.064], [-1.802, 4.053, -13.066], [-3.043, 11.424, -12.936], [-1.051, 7.938, -12.961], [-3.936, 7.641, -12.933], [0.192, 0.454, -12.96], [-0.979, 11.639, -12.548], [-2.717, 9.323, -12.546], [3.13, 4.632, -12.44], [-0.579, 5.728, -12.441], [1.146, 8.068, -12.341], [1.406, 2.291, -12.342], [-0.047, 5.321, -10.408], [3.046, 5.288, -10.408], [-1.493, 8.002, -10.442], [0.032, 0.034, -10.442], [-3.064, 10.718, -10.404], [-4.552, 7.969, -10.405], [1.492, 7.985, -10.379], [1.51, 2.627, -10.38], [-1.494, 11.553, -9.793], [-3.044, 8.911, -9.792], [1.511, 6.189, -9.776], [-0.037, 3.541, -9.776], [3.068, 3.514, -9.764], [-1.574, 6.227, -9.765], [-0.006, 8.891, -9.707], [-4.605, 11.531, -9.708], [1.528, 6.201, -7.887], [-0.016, 3.549, -7.887], [-1.519, 11.545, -7.879], [-3.063, 8.894, -7.878], [-1.548, 6.221, -7.88], [3.076, 3.539, -7.88], [-0.006, 8.886, -7.85], [-4.61, 11.534, -7.851], [-1.552, 4.44, -7.254], [1.532, 4.426, -7.253], [-3.077, 7.116, -7.243], [-0.004, 7.099, -7.246], [-0.004, 1.774, -7.246], [-3.065, 12.423, -7.243], [-1.537, 9.777, -7.233], [-4.604, 9.761, -7.233], [-3.07, 12.43, -5.352], [-0.002, 1.777, -5.355], [-1.539, 9.769, -5.346], [-4.612, 9.763, -5.347], [0.0, 7.1, -5.355], [-3.073, 7.108, -5.352], [1.536, 4.437, -5.36], [-1.541, 4.438, -5.36], [-1.537, 11.542, -4.712], [1.539, 0.888, -4.719], [0.002, 8.879, -4.719], [-3.075, 8.88, -4.712], [1.538, 6.213, -4.719], [-1.538, 6.214, -4.718], [3.075, 3.551, -4.718], [-0.002, 3.552, -4.719], [-1.538, 11.543, -2.832], [1.538, 0.888, -2.832], [0.0, 8.879, -2.832], [-3.076, 8.879, -2.832], [1.538, 6.215, -2.832], [-1.538, 6.215, -2.832], [3.076, 3.552, -2.832], [0.0, 3.552, -2.832], [0.0, 10.655, -2.209], [-3.076, 10.655, -2.209], [-3.076, 5.327, -2.209], [-1.538, 7.991, -2.209], [-1.538, 2.664, -2.209], [0.0, 5.327, -2.209], [0.0, 0.0, -2.209], [1.538, 2.664, -2.209], [0.0, 10.655, -0.315], [-3.076, 10.655, -0.315], [-3.076, 5.327, -0.315], [-1.538, 7.991, -0.315], [-1.538, 2.664, -0.315], [0.0, 5.327, -0.315], [0.0, 0.0, -0.315], [1.538, 2.664, -0.315], [-1.538, 11.543, 0.315], [1.538, 0.888, 0.315], [0.0, 8.879, 0.315], [-3.076, 8.879, 0.315], [1.538, 6.215, 0.315], [-1.538, 6.215, 0.315], [3.076, 3.552, 0.315], [0.0, 3.552, 0.315], [-1.538, 11.543, 2.203], [1.538, 0.888, 2.203], [0.0, 8.879, 2.203], [-3.076, 8.879, 2.203], [1.538, 6.215, 2.203], [-1.538, 6.215, 2.203], [3.076, 3.552, 2.203], [0.0, 3.552, 2.203], [-3.076, 12.431, 2.826], [0.0, 1.776, 2.826], [-1.538, 9.767, 2.826], [-4.614, 9.767, 2.826], [0.0, 7.103, 2.826], [-3.076, 7.103, 2.826], [1.538, 4.44, 2.826], [-1.538, 4.44, 2.826], [-3.079, 12.424, 4.726], [-0.018, 1.778, 4.714], [-1.529, 9.768, 4.716], [-4.61, 9.762, 4.714], [-0.005, 7.105, 4.716], [-3.069, 7.104, 4.717], [1.528, 4.43, 4.715], [-1.547, 4.44, 4.728], [-1.522, 11.541, 5.368], [1.51, 0.88, 5.337], [0.002, 8.888, 5.349], [-3.063, 8.873, 5.345], [1.515, 6.199, 5.342], [-1.533, 6.226, 5.371], [3.07, 3.539, 5.355], [-0.015, 3.558, 5.36], [1.495, 0.883, 7.211], [-3.039, 8.881, 7.225], [3.06, 3.533, 7.243], [-0.036, 3.563, 7.253], [1.507, 6.185, 7.224], [0.031, 8.895, 7.232], [-1.507, 11.542, 7.264], [-1.522, 6.233, 7.272], [-3.088, 10.659, 7.741], [-3.074, 5.314, 7.767], [1.501, 2.662, 7.805], [3.054, 5.299, 7.814], [-1.491, 8.044, 7.923], [-4.539, 7.995, 7.918], [4.578, 2.644, 7.953], [-0.035, 5.317, 7.976], [-3.249, 10.899, 9.54], [-2.875, 5.005, 9.574], [1.571, 2.468, 9.654], [2.889, 5.535, 9.668], [-4.239, 7.995, 9.827], [-1.324, 8.261, 9.838], [-1.799, 13.04, 9.895], [-0.424, 5.266, 9.959], [-1.569, 10.438, 11.204], [-2.455, 6.678, 11.231], [2.681, 3.67, 11.292], [-4.512, 10.047, 11.281], [-0.138, 3.206, 11.307], [0.39, 7.092, 11.335], [-3.331, 12.008, 11.71], [0.143, 1.027, 11.733], [0.918, 4.981, 11.731], [-2.069, 4.533, 11.815], [-4.114, 7.988, 11.863], [-1.258, 8.397, 11.882], [-1.124, 3.783, 13.2], [-5.22, 10.888, 13.214], [0.636, 6.049, 13.218], [-3.203, 7.29, 13.229], [-1.453, 9.577, 13.234], [2.675, 2.592, 13.361], [-0.669, 1.591, 13.78], [-2.759, 5.12, 13.772], [-4.844, 8.645, 13.749], [0.988, 4.016, 13.782], [-1.103, 7.5, 13.795], [-3.118, 11.067, 13.862], [-1.886, 12.806, 14.253], [2.214, 5.708, 14.247], [1.394, 1.776, 14.277], [-0.668, 5.318, 14.24], [0.125, 9.221, 14.257], [-2.744, 8.852, 14.258], [-0.16, 10.351, 15.727], [3.962, 3.27, 15.73], [1.902, 6.818, 15.722], [-1.912, 8.06, 15.737], [-3.944, 11.62, 15.76], [0.157, 4.517, 15.717], [-3.556, 9.395, 16.226], [0.572, 2.31, 16.245], [-1.488, 5.852, 16.225], [0.182, 8.267, 16.237], [-1.85, 11.838, 16.251], [2.251, 4.733, 16.218], [-1.461, 9.616, 16.705], [2.66, 2.524, 16.715], [0.604, 6.063, 16.7], [-3.208, 7.306, 16.711], [-5.247, 10.869, 16.723], [-1.141, 3.768, 16.705], [-3.482, 8.441, 18.184], [0.625, 1.342, 18.191], [-1.422, 4.893, 18.178], [-0.616, 8.811, 18.179], [-2.664, 12.368, 18.191], [1.44, 5.259, 18.175], [-2.262, 10.153, 18.66], [1.845, 3.049, 18.681], [-0.202, 6.597, 18.661], [-3.141, 6.353, 18.672], [-5.19, 9.904, 18.684], [-1.084, 2.798, 18.667], [-0.174, 10.359, 19.168], [3.933, 3.258, 19.17], [1.891, 6.805, 19.153], [-1.914, 8.063, 19.155], [-3.965, 11.608, 19.167], [0.139, 4.506, 19.165], [-2.183, 9.189, 20.631], [1.909, 2.085, 20.643], [-0.142, 5.632, 20.634], [-3.946, 6.892, 20.636], [-5.993, 10.444, 20.645], [-1.884, 3.348, 20.633]]}}], "notes_on_the_results": {"notes": ["the search could add or remove atoms at the chemical potentials given, as if from a reservoir, and the interface energy includes what that gained; had the two crystals been their only source, with pure elements left over, the same cells would give 2.40 J/m², or less if those elements reacted in turn"]}, "run_times": ["structure search with the learned potential PET-MAD, 3 runs (167 to 257 atoms): 1,058 to 1,431 s each on 16 vCPUs (AMD EPYC).", "r²SCAN relaxation in our DFT code (238 atoms): 393 s on 16 vCPUs (AMD EPYC).", "r²SCAN single point in our DFT code (238 atoms): 1,029 s on 16 vCPUs (Intel Xeon)."]}